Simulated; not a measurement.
{"title": "H• breaking the C–Si back bond of (*Si)₂(*SiH)CH, from the C side, on Si(100)-(2×1), with one H on each dimer atom", "sort": "a radical's attack on a back bond", "process": "chemical etching, by neutral molecules or atoms in a vacuum, with no ions, light or solvent", "equation": "(*Si)₂(*SiH)CH + H(g) → (*Si)(*SiH)CH₂ + *Si•", "notation": "A star marks an atom that is bound to the rest of the solid, a dot a dangling bond, and (g) one molecule or atom in the gas.", "surface": "Si(100)-(2×1), with one H on each dimer atom. C took the place of the reacting Si atom.", "molecules": ["H, hydrogen atom"], "series": [{"series": "A radical breaks one of a surface atom's bonds (the etchant: H; the surface: Si(100)-(2×1), with one H on each dimer atom; the site: 1; the atom's end groups: H; the atom's bonds to the solid: 3; the atom that the radical attacks: the reacting one; the reacting element: C; the kind of bond: one to the solid)", "what_changes": "the bond", "here": "to *Si (a back bond)"}, {"series": "A radical breaks one of a surface atom's bonds (the etchant: H; the surface: Si(100)-(2×1), with one H on each dimer atom; the site: 1; the bond: to *Si (a back bond); the atom's end groups: H; the atom's bonds to the solid: 3; the atom that the radical attacks: the reacting one)", "what_changes": "the reacting element", "here": "C"}], "method": {"slab": "The slab was cut from the bulk crystal, with 7 atomic layers and an H-capped back. The lowest 2 layers and their H are held. For this record DFT relaxed all but the 32 held atoms of the slab's 80 (Si₅₅CH₂₄), in a periodic cell of 10.87 by 10.87 Å at 90° (1.18 nm²) that is 22.5 Å high. The cell's sides and the held atoms' places were set beforehand, with our DFT code, another plane-wave PAW code.", "dft": "Plane-wave PAW DFT in VASP 6.6.1, with a cutoff of 500 eV, a 2×2 mesh of k-points shifted from Γ by 0.5 and 0.5 of a step, Gaussian smearing of 0.01 eV and a dipole correction. Each gas is one molecule in a box, at the same cutoff. The PAW datasets are VASP's C_GW_new, H_GW and Si, whose projectors are applied in real space on slabs. Structures were converged on r²SCAN+rVV10's own forces, to 0.03 eV/Å unless a doubt says otherwise, by our optimiser, in which a learned potential only chooses the next point. Each energy is then a single point from a fresh start, with its total moment held at a whole number. Where a closed shell on a slab had orbitals that polarise easily, or a narrow gap, a start with opposed moments was tried too, and a triplet if that won, if the gap was narrow or, in r²SCAN+rVV10, if one atom had filled and empty levels close together. A molecule with a small gap was tried at other total moments. Other methods began from r²SCAN+rVV10's moments, and on a slab kept an open shell's total. The lowest state is given, and that search can miss a lower one. The values in HSE06-D3(BJ), rev-vdW-DF2 and RPBE are such single points on r²SCAN+rVV10's structures, and not those methods' own minima or saddles. RPBE has no dispersion term, so can put a state that dispersion binds, as it does a large adsorbed molecule, far too high. Short launches in RPBE start each run, seed its spins, and print the charges of r²SCAN+rVV10's orbitals, which they then hold still. Their energies and forces, of which VASP can warn, aren't used. HSE06's exact exchange is on VASP's coarser grid (PRECFOCK = Fast), which by an estimate puts about 1% of such cases off by 0.02 to 0.05 eV, or over 10% of a small value.", "search": "Paths were searched with the potential PET-MAD (PET-MAD-S 1.6, learned from r²SCAN without spin), with D3(BJ) added. From 2 choices of reacting atoms it relaxed 80 poses with the bonds half made, tried to climb from 4 of them to saddles, and drove the bonds from 26 other starts, and found 0 paths. A path, or another reaction altogether, may exist. Beside those counts, a second search from 24 new starts, with another learned potential, offered DFT no further path. Paths that begin after some other reaction were refused. That was so for 2 of the first search's tries, so another reaction may come first. Products with no other broken bond were also sought from every side of the bond. In a further try DFT led the etchant to the bond along 5 open lines, which PET-MAD had helped to choose. On a line, one of the etchant's atoms was held near points 0.2 Å apart while the rest relaxed roughly, and was then let go. Saddles were sought freely from the humps of any line that ended as asked. Of 5 starts, 3 gave the step's new bonds with no other change, and 2 took the etchant to another atom or bond. That gave no whole path that could be used.", "zero_point_terms": "They are harmonic, from the vibrations of 11 atoms at and around the reacting bonds, with all the others held. DFT's are from central differences of 0.03 Å, which soften the turning of an X–H, so that a free H₂'s or HF's reads up to about 200i cm⁻¹. "}, "known_errors": ["For five abstractions of H from silanes and germane by H or Br atoms in the gas, whose measured activation energies are 0.03 to 0.22 eV, r²SCAN+rVV10 and HSE06-D3(BJ) gave no barrier, and CCSD(T) on r²SCAN+rVV10's paths was 67% too low, so all missed our mark. The highest step of one atom's removal didn't predict the measured activation energies of eight whole etches of Si and SiO₂, and missed our mark. Three of those, all by halogens or their atoms, had a stage for which no path to a stable product was found, and the other five were off by 0.8 eV on average (about 80%). These checks, and any counts of repeated searches, are from calculations in our DFT code, another code. The quickest 26 of 28 steps that were searched afresh in both codes had the same sort of outcome, though in one a search found only a part of the path. Their r²SCAN+rVV10 barriers and other energies differed by a mean 0.018 eV (under 2%), and by at most 0.05 eV but for two reaction energies (0.13 and 0.28 eV), whose searches probably found different products. The other 2 weren't compared.", "In a random 44 steps with a whole barrier, a harder search from another seed moved that by a mean 0.04 eV (3%), and lowered no highest saddle by over 0.05 eV, but in two it found only a barrier 0.3 or 0.5 eV (5 or 48%) higher. Of eight with a partial or stray path, it lowered one by 1.05 eV (75% of those barriers' mean). Of 11 with no barrier, it gave a saddle in one. ", "Energies are electronic ones, extrapolated to no smearing, with no zero-point, thermal or entropy terms and no spin–orbit coupling. They hold for this slab and coverage, and the slab's size wasn't varied for this case.", "So the lack of a path doesn't show that this step is hard."], "doubts": ["Semilocal DFT spreads an unpaired electron too widely, which usually lowers a radical's barriers, and can remove them.", "This is the flat monohydride, whereas a wafer that was last cleaned in HF is rougher and richer in H."], "reacting_bonds": {"mechanism_searched": "The radical binds to the reacting C atom, and the bond parts. An attack on the bond's other atom is another step.", "where_the_product's_search_began": "directly", "bonds_to_form": ["C49–H81"], "bonds_to_break": ["C49–Si41"]}, "outcome": "No path for this step was found, so the barrier is unknown. The search ended thus: “The search with the potential found no path.” The product is the lowest that a separate search with the potential found, relaxed by DFT. One line along which DFT led the etchant ended with the step's bonds made and parted, but only after the etchant had bound to another atom and been led on from there.", "values": [{"quantity": "barrier", "definition": "No path was found.", "eV": null}, {"quantity": "reaction energy", "definition": "The energy of the surface after the step less that of the reactants apart. It's negative where the step releases energy.", "eV": {"r²SCAN+rVV10": -1.61, "HSE06-D3(BJ)": -1.62, "rev-vdW-DF2": -1.58, "RPBE": -1.4}, "agreement": "The slab's 3 methods with dispersion agree on the sign, and span 0.04 eV, or 2% of r²SCAN+rVV10's value. RPBE, without dispersion, has the same sign as r²SCAN+rVV10.", "zero_point_term_to_add_eV": {"r²SCAN+rVV10": 0.27}}], "states": {"about": "All of these are r²SCAN+rVV10's, unless a key names another method. An atom's number is its place in the cell, and a bonded neighbour is any atom within about 1.3 times the sum of the covalent radii, which at a saddle can be a mere contact. Energies count from the surface before the step, with any arriving gas far away. Stiff vibrations are the harmonic ones above 1300 cm⁻¹, of the atoms around the reacting bonds alone. An atom's moment is that within its Voronoi cell. A slab's gap and edges are those of the whole thin slab at its k-points, surface states and underside included, so they aren't the material's own. Those points omit Γ, so they can overstate even the slab's gap, and serve only to compare states. The dipole is the whole cell's, and is positive where its positive end is on top. Bader's charges are left out where their basins were doubtful, and on a slab with covalent bonds between like atoms, where their signs can mislead. Hirshfeld's are on another scale, and are usually several times smaller. ", "in_order": [{"state": "the surface before the step", "is": "a minimum", "lengths_Å": {"C49–Si41": 1.96}, "stiff_vibrations_per_cm": [2146, 2156, 3013], "bonded_neighbours_Å": {"Si41": "C49 1.96, Si37 2.33, Si34 2.41, Si50 2.41", "C49": "H73 1.10, Si48 1.96, Si41 1.96, Si52 1.98"}, "hirshfeld_charges_e": {"Si41": 0.1, "C49": -0.25}, "gap_eV": {"r²SCAN+rVV10": 1.64, "HSE06-D3(BJ)": 2.08}, "band_edges_from_the_vacuum_eV": {"r²SCAN+rVV10": {"highest_filled": -5.2, "lowest_empty": -3.56}, "HSE06-D3(BJ)": {"highest_filled": -5.45, "lowest_empty": -3.37}}, "dipole_e_Å": 0.09}, {"state": "the arriving gas", "is": "an atom of H", "bonded_neighbours_Å": {"H81": "none"}, "hirshfeld_charges_e": {"H81": 0.0}, "moments_muB": {"molecule": 1.0, "H81": 1.0}}, {"state": "the surface after the step", "is": "a minimum", "energy_eV": -1.61, "lengths_Å": {"C49–H81": 1.11, "C49–Si41": 3.25}, "stiff_vibrations_per_cm": [1340, 2156, 2159, 2810, 3038], "bonded_neighbours_Å": {"Si41": "Si37 2.32, Si34 2.32, Si50 2.32", "C49": "H73 1.10, H81 1.11, Si48 1.93, Si52 1.94", "H81": "C49 1.11"}, "hirshfeld_charges_e": {"Si41": 0.03, "C49": -0.23, "H81": 0.0}, "moments_muB": {"cell": 1.0, "Si41": 0.5, "H81": 0.12}, "gap_eV": {"r²SCAN+rVV10": 0.93, "HSE06-D3(BJ)": 1.27}, "band_edges_from_the_vacuum_eV": {"r²SCAN+rVV10": {"highest_filled": -4.66, "lowest_empty": -3.73}, "HSE06-D3(BJ)": {"highest_filled": -4.84, "lowest_empty": -3.57}}, "dipole_e_Å": 0.1}]}, "structures": {"about": "Positions in Å of the reacting groups and the atoms that hold them, with the vacuum along +z. The minima and saddles are r²SCAN+rVV10's. The slab is periodic in its plane, so two bonded atoms may be printed a cell apart.", "the surface before the step": "Si34 2.71 8.10 12.52; Si37 5.45 5.44 12.15; Si41 4.05 6.49 13.69; Si48 1.67 4.10 13.69; C49 3.25 4.91 14.53; Si50 5.84 7.55 14.91; Si52 4.64 3.52 14.76; H73 2.97 5.18 15.56", "the surface after the step": "Si34 2.69 8.23 12.41; Si37 5.40 5.44 12.22; Si41 4.27 6.98 13.54; Si48 1.61 3.90 13.80; C49 3.07 4.32 14.99; Si50 5.97 7.71 14.94; Si52 4.67 3.22 14.89; H73 2.72 4.25 16.03; H81 3.37 5.38 14.85"}, "run_times": ["search for the step's paths with the learned potential PET-MAD and D3(BJ), 2 runs (81 atoms): 966 to 2,720 s each on 16 vCPUs (AMD EPYC).", "starts for a second search with the learned potential PET-MAD and D3(BJ), 2 runs (81 atoms): 122 to 147 s each on 8 vCPUs (AMD EPYC).", "searches for saddles and their ends with a learned potential, and not DFT, 2 runs (81 atoms): 83 to 130 s each on one shared H100.", "search for the lowest product with the learned potential PET-MAD and D3(BJ) (81 atoms): 215 s on 16 vCPUs (AMD EPYC).", "single points of a molecule or a capped cluster in HSE06-D3(BJ), ωB97M-V, r²SCAN+rVV10, in a triple-zeta basis, in PySCF, 3 runs (1 to 18 atoms): 7 to 264 s each on 8 vCPUs (AMD EPYC, Intel Xeon).", "CCSD(T) of a molecule or a capped cluster in a triple-zeta basis, with MP2 in a quadruple-zeta one, in PySCF, 2 runs (1 to 17 atoms): 4 to 146 s each on 8 vCPUs (AMD EPYC).", "CCSD(T) of a molecule or a capped cluster in a triple-zeta basis, with MP2 in a quadruple-zeta one, in PySCF (18 atoms): 637 s on 16 vCPUs (AMD EPYC).", "search for open lines to the bond with the learned potential PET-MAD and D3(BJ) (81 atoms): 288 s on 16 vCPUs (AMD EPYC).", "search for an intact product with the learned potential PET-MAD and D3(BJ) (81 atoms): 248 s on 16 vCPUs (AMD EPYC)."]}